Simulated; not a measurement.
{"formula": "Ti3AgC", "space_group": "Cmcm", "property": "optical response and colour of a metal", "method": {"name": "r²SCAN", "program": "dft", "known_error": "In our tests on 21 metals, its reflectance near 633 nm missed the measured one by 4 percentage points in the median, but by 19 to 28 in copper, TiN and AuAl₂, and in an earlier test by 38 in VN."}, "notes": ["The spectrum is that of independent particles, without local fields or spin–orbit coupling. The free electrons' damping isn't calculated, but taken as 0.1 eV. The transitions between bands are smeared by 0.1 eV, and their lifetimes, which would smooth peaks and dips, are left out.", "A reflectance is a flat surface's at normal incidence, and the colour is that of its mirror reflection in daylight. They and ε are means over polarisations. The film is free-standing and has that mean ε, and the sunlight is AM1.5G. The sphere is far smaller than the wavelength, and a value for a range is a mean over photon energy. The dip is the lowest clear local minimum from 390 to 750 nm, and its place is only rough.", "r²SCAN puts the filled d bands of Ag too high, so any transitions from them begin too low, in a true metal by some tenths of an eV.", "The lowest plasmon is taken as the first energy at which ε₁ rises through zero with an ε₂ under 2, or under 5 if that zero is sharp. The strongest peak of energy loss can lie far higher. Over 8 eV ε₁ often grazes zero, so the plasmon can be many eV wide, and another zero could have counted. Its energy hasn't been tested against measurement."], "structure": {"cell": {"a": 3.091, "b": 11.326, "c": 8.426}, "sites": [["Ti", "4c", 0, 0.0394, 0.25], ["Ti", "8f", 0, 0.3803, 0.048], ["Ag", "4c", 0, 0.7454, 0.25], ["C", "4a", 0, 0, 0]], "relaxed_in": "r²SCAN", "starting_structure": "a guess, made by putting other elements into a known structure and scaling its cell"}, "values": {"unscreened_plasma_energy_of_free_electrons_eV": 2.88, "least_unscreened_plasma_energy_over_polarisations_eV": 2.08, "polarisation_of_plasmon_and_onset": "along a", "lowest_plasmon_eV": 13.8, "interband_onset_eV": null, "reflectance_percent": {"450 nm": 42, "550 nm": 48, "633 nm": 51, "650 nm": 52}, "permittivity_at_633_nm": {"ε1": -0.97, "ε2": 16}, "dip_in_reflectance": {"wavelength_nm": 400, "reflectance_percent": 40}, "interband_ε2": {"0.5 eV": 47, "0.75 eV": 47, "1 eV": 32, "1.25 eV": 31, "1.5 eV": 24, "2 eV": 15, "3 eV": 11, "5 eV": 9.0}, "plasmonic_quality_−ε1/ε2_at_633_nm": 0.06, "colour_CIELAB": {"L*": 75, "a*": 1, "b*": 6, "C*": 6}, "sunlight_absorbed_by_an_opaque_piece_percent": 46, "daylight_through_a_10_nm_film_percent": 31, "width_of_hyperbolic_range_eV": 0.0, "absorption_of_a_small_sphere_in_water_um2_per_um3": {"400 to 700 nm": 18, "700 to 1350 nm": 5.5}, "mean_interband_ε2_from_800_to_2500_nm": 36}, "ground_state": {"method": "r²SCAN", "program": "dft", "energy_above_hull_meV_per_atom": 56, "magnetic_order": "none"}, "notes_on_the_results": {"notes": ["The free electrons' plasma energy is 2.88 eV (3.5 along a, 2.1 along b and 2.9 along c). The plasmon is given for light polarised along a, where the crystal conducts best. That polarisation's ε₁ first rises through zero at 1.88 eV, but with an ε₂ of 14 that is too damped to count as a plasmon. The lowest zero that is sharp, or has little loss, is the plasmon at 13.80 eV.", "For light polarised along a, the ε₂ of the transitions between bands is already over 1 at 0.3 eV, the lowest energy that is looked at, so no onset is given. A clear window, in which it stays under 1 just above the plasmon, is looked for only where the plasmon lies under 5 eV.", "At 633 nm, by axis, ε is 2.4 + 14i along a, −2.2 + 18i along b and −3.1 + 15i along c. Depending on the polarisation, it reflects 44% along a, 55% along b and 53% along c, a contrast of 10 points by the unrounded values.", "The absorption of a small sphere of it in water has no strong, clear peak between 0.5 and 5 eV, but rises to 49 μm² per μm³ by 5 eV. The sphere's plasmon needs ε₁ near −3.5 and a small ε₂.", "From 3.63 eV to 5.05 eV, ε₁ is negative for one polarisation and positive for another, and that is the widest of several such stretches. But to count as hyperbolic it has to be larger in size than ε₂ in both, and no such range is 0.05 eV wide. Within that stretch it comes nearest at 4.31 eV, where ε is −2.0 + 8.0i along a, 1.1 + 9.7i along b and 1.7 + 7.1i along c."]}, "run_times": {"this_property": ["r²SCAN single point with independent-particle optics (10 atoms, 432 k-points, 216-point k-mesh for the optics, 138 bands, k·p interpolation between the k-points): 2.4 min on 4 vCPUs (Intel Xeon)."]}}